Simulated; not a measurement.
{"formula": "Hf6NS", "space_group": "R-3", "property": "optical response and colour of a metal", "method": {"name": "r²SCAN", "program": "dft", "known_error": "In our tests on 21 metals, its reflectance near 633 nm missed the measured one by 4 percentage points in the median, but by 19 to 28 in copper, TiN and AuAl₂, and in an earlier test by 38 in VN."}, "notes": ["The spectrum is that of independent particles, without local fields or spin–orbit coupling. The free electrons' damping isn't calculated, but taken as 0.1 eV. The transitions between bands are smeared by 0.1 eV, and their lifetimes, which would smooth peaks and dips, are left out.", "A reflectance is a flat surface's at normal incidence, and the colour is that of its mirror reflection in daylight. They and ε are means over polarisations. The film is free-standing and has that mean ε, and the sunlight is AM1.5G. The sphere is far smaller than the wavelength, and a value for a range is a mean over photon energy.", "The lowest plasmon is taken as the first energy at which ε₁ rises through zero with an ε₂ under 2, or under 5 if that zero is sharp. The strongest peak of energy loss can lie far higher. Over 8 eV ε₁ often grazes zero, so the plasmon can be many eV wide, and another zero could have counted. Its energy hasn't been tested against measurement."], "structure": {"cell": {"a": 5.697, "c": 16.255}, "sites": [["Hf", "18f", 0.0057, 0.3486, 0.5907], ["N", "3a", 0, 0, 0], ["S", "3b", 0, 0, 0.5]], "relaxed_in": "r²SCAN", "starting_structure": "a calculated one from the Alexandria database"}, "values": {"unscreened_plasma_energy_of_free_electrons_eV": 2.38, "least_unscreened_plasma_energy_over_polarisations_eV": 2.13, "polarisation_of_plasmon_and_onset": "across c", "lowest_plasmon_eV": 16.68, "interband_onset_eV": null, "reflectance_percent": {"450 nm": 48, "550 nm": 51, "633 nm": 50, "650 nm": 51}, "permittivity_at_633_nm": {"ε1": 3.8, "ε2": 19}, "interband_ε2": {"0.5 eV": 33, "0.75 eV": 36, "1 eV": 28, "1.25 eV": 30, "1.5 eV": 25, "2 eV": 19, "3 eV": 15, "5 eV": 6.2}, "colour_CIELAB": {"L*": 76, "a*": 0, "b*": 1, "C*": 1}, "sunlight_absorbed_by_an_opaque_piece_percent": 47, "daylight_through_a_10_nm_film_percent": 24, "width_of_hyperbolic_range_eV": 0.0, "absorption_of_a_small_sphere_in_water_um2_per_um3": {"400 to 700 nm": 14, "700 to 1350 nm": 4.5}, "mean_interband_ε2_from_800_to_2500_nm": 31}, "ground_state": {"method": "r²SCAN", "program": "dft", "energy_above_hull_meV_per_atom": 79, "magnetic_order": "none"}, "notes_on_the_results": {"notes": ["The free electrons' plasma energy is 2.38 eV (2.5 across c and 2.1 along c). The plasmon is given for light polarised across c, where the crystal conducts best. That polarisation's ε₁ first rises through zero at 0.36 eV, but with an ε₂ of 42 that is too damped to count as a plasmon. The lowest zero that is sharp, or has little loss, is the plasmon at 16.68 eV.", "Up to 8 eV, the mean ε₂ of the transitions between bands has local peaks of 37 at 0.6 eV and 7.9 at 7.0 eV. For light polarised across c, the ε₂ of the transitions between bands is already over 1 at 0.3 eV, the lowest energy that is looked at, so no onset is given. A clear window, in which it stays under 1 just above the plasmon, is looked for only where the plasmon lies under 5 eV.", "The absorption of a small sphere of it in water has no strong, clear peak between 0.5 and 5 eV, but rises to 68 μm² per μm³ by 5 eV. The sphere's plasmon needs ε₁ near −3.5 and a small ε₂.", "From 2.78 eV to 3.92 eV, ε₁ is negative for one polarisation and positive for another, and that is the widest of several such stretches. But to count as hyperbolic it has to be larger in size than ε₂ in both, and no such range is 0.05 eV wide. Within that stretch it comes nearest at 3.09 eV, where ε is −2.5 + 14i across c and 2.4 + 13i along c."]}, "run_times": {"this_property": ["r²SCAN single point with independent-particle optics (8 atoms, 432 k-points, 159 bands, k·p interpolation between the k-points): 2.1 min on 4 vCPUs (Intel Xeon)."]}}